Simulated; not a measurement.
{"material": "amorphous SiO₂/largely crystalline HfO₂ with an oxide layer of 75% V and 25% Ta", "family": "dipole layers between amorphous silica and largely crystalline hafnia", "design": {"dopant": "Ta", "codopant": "V", "share": 75}, "added_cations_1e14_per_cm2": {"Ta": 1.81, "V": 5.44}, "method": "Learned potentials made this structure. NEP89 quenched the two films, and PET-MAD relaxed them, and then, with every mass set to 25 u, melted the middle of the stack at 5000 K, held it at 3200 K for 4.5 ps, cooled it to 1400 K in 9 ps and then to 100 K, and relaxed it. r²SCAN at 500 eV (PAW, Γ point, dipole correction) then relaxed it for up to 12 steps, towards 0.12 eV/Å. Atoms tagged 0 stayed where the potentials put them, and those tagged 2 moved as one body. The undoped stacks' and crystalline oxides' values were calculated beforehand in the DFT code, with the same PAW files. A threshold shift is the vacuum step of a blank, which is the same stack with a layer of HfO₂, less this stack's.", "check_against_measurements": "This method missed its check: for six elements, differences between mean shifts were 0.32 V off, where 0.25 was allowed and predicting no change gives 0.44. That supports a large change's direction, and not its size. The other quantities are unchecked. No measured shift was compared for V.", "limits": "There is no silicon channel, gate metal or fixed charge, and the layer was put at the interface by hand. The potentials have no explicit long-range electrostatics. PET-MAD's energies favour large dipoles more than r²SCAN's do, so it probably exaggerates differences between layers. The slab's free faces can set its gap. The melt's height is fixed by an assumed volume for each oxide, which the added thickness mostly repeats.", "note": "This is one small glass. Its step scatters from glass to glass by 0.6 to 1.2 V, depending on the layer, so only the mean of many is a prediction. A state's shares are as the DFT code divides it among the atoms, and another division would give other shares.", "zero_of_the_shifts": "The blank only adds HfO₂ to HfO₂, which should shift nothing, yet its vacuum step lies 0.26 ± 0.05 V from that of the stack with no layer, for an unknown cause. So the zero of these shifts is unsure by about that much, and those from the blank were mostly more negative than the measured ones.", "threshold_shift_of_all_cells_V": {"mean": -0.383, "standard_error": 0.068, "cells": 124, "mean_from_the_stack_with_no_layer": -0.123}, "r2SCAN": {"vacuum_step_hafnia_less_silica_eV": -2.3, "slab_gap_eV": 1.822, "highest_filled_state_shares": {"O": 0.94, "Si": 0.0, "Hf": 0.05, "Ta": 0.0, "V": 0.0}, "lowest_empty_state_shares": {"O": 0.25, "Si": 0.0, "Hf": 0.03, "Ta": 0.0, "V": 0.72}, "threshold_shift_V": 0.931, "largest_force_left_eV_per_angstrom": 0.054, "dopants": {"Ta": {"effective_coordination_number": 4.7, "oxygen_bond_angstrom": 1.931, "share_of_its_oxygens_on_Si": 0.0, "share_of_its_oxygens_on_Hf": 1.0}, "V": {"effective_coordination_number": 4.1, "oxygen_bond_angstrom": 1.738, "share_of_its_oxygens_on_Si": 0.16, "share_of_its_oxygens_on_Hf": 0.72}}, "Si_O_Si_bridges": 45, "oxygens_on_one_Si": 6, "O_O_bonds": 0}, "structure_from_the_learned_potentials": {"cell_angstrom": [10.5, 10.5, 30.0], "elements": "O O Si O O O O Si Si O O Si O O O Si O O Si Si Si O O Si O O O Si O O Si Si O O O O O Si Si O O O Si Si O O Si O O Si O O O O O O O O O Si O Si Si O O O O Si Si O O Si Hf O O O Hf Hf O O O Hf O Hf O Hf Hf O O Hf Hf O O O O Hf O O O O Hf Hf O Hf Hf O O O O O O O O O Hf Hf Hf Hf O O O O O Hf O O Hf O O O O Hf O O O Hf Hf O O O Hf O O O Ta O O V V O O O O O O V O O O V O V V O O O O O O O O Ta", "tags": "1000101110101100011011011111001100111011010100010001010111100101000010001122121211112122222221222112121221121122111212221221111111121222112212211111111111111111111111111111", "positions_angstrom": [[5.846, 0.898, 10.845], [0.514, 7.755, 8.049], [7.578, 5.099, 6.087], [5.448, 2.96, 7.441], [10.155, 10.053, 10.869], [6.96, 9.418, 5.87], [8.934, 3.775, 16.034], [5.675, 0.695, 12.493], [2.842, 1.485, 10.254], [1.35, 4.02, 5.503], [2.929, 8.964, 14.006], [0.034, 3.964, 6.487], [1.254, 1.571, 9.925], [3.787, 2.907, 16.756], [3.249, 5.728, 5.733], [6.077, 6.374, 8.341], [7.47, 6.648, 5.513], [9.753, 7.46, 11.639], [10.222, 0.992, 10.117], [3.808, 7.034, 6.497], [4.245, 4.088, 11.113], [8.099, 5.293, 11.423], [5.039, 7.69, 5.668], [9.811, 9.018, 12.077], [0.087, 4.88, 11.674], [7.137, 9.184, 10.438], [1.985, 0.876, 14.726], [6.573, 5.774, 11.395], [6.71, 7.757, 7.774], [0.316, 5.029, 7.679], [6.172, 10.265, 9.664], [3.382, 9.332, 9.83], [4.504, 6.445, 7.871], [2.979, 3.756, 7.574], [6.738, 1.525, 13.347], [3.096, 0.022, 10.902], [9.437, 2.156, 10.921], [4.164, 3.02, 8.398], [9.528, 5.964, 11.086], [0.457, 9.219, 13.181], [4.05, 3.232, 5.25], [1.74, 6.1, 9.754], [5.555, 2.891, 5.835], [1.544, 8.118, 13.68], [9.461, 0.794, 8.681], [3.743, 1.508, 8.807], [9.966, 0.881, 7.152], [4.869, 9.405, 9.279], [0.534, 10.145, 6.839], [2.902, 4.169, 5.983], [2.411, 9.718, 8.578], [6.13, 6.253, 9.921], [6.595, 4.036, 5.323], [5.661, 4.488, 11.859], [0.008, 2.388, 6.875], [8.338, 9.228, 12.716], [6.554, 7.164, 12.253], [3.272, 7.914, 10.548], [1.801, 7.091, 12.457], [0.559, 6.25, 8.69], [9.084, 4.483, 5.922], [6.961, 8.719, 12.013], [1.488, 8.949, 7.493], [4.617, 4.031, 9.553], [8.576, 0.774, 6.342], [6.12, 1.372, 5.66], [6.996, 5.216, 7.623], [7.029, 0.372, 6.596], [2.501, 6.61, 11.098], [2.605, 8.134, 6.607], [6.599, 0.377, 8.22], [6.583, 7.89, 6.15], [7.002, 2.069, 19.408], [0.172, 5.565, 20.758], [6.532, 5.54, 24.742], [1.613, 0.292, 22.936], [5.486, 4.36, 16.939], [2.724, 9.039, 23.217], [5.886, 3.98, 19.128], [9.39, 3.79, 22.737], [3.601, 1.056, 18.789], [1.59, 5.482, 19.295], [0.4, 2.068, 21.076], [9.658, 3.752, 20.664], [4.089, 2.042, 24.706], [0.428, 7.558, 16.842], [0.137, 0.289, 24.323], [4.143, 0.293, 22.742], [9.338, 2.042, 24.697], [2.727, 2.042, 23.226], [7.974, 5.539, 23.214], [9.336, 5.545, 24.693], [6.533, 9.035, 24.742], [3.026, 3.805, 19.195], [1.28, 2.04, 24.75], [5.388, 0.286, 24.326], [4.14, 3.789, 22.742], [0.352, 9.179, 21.041], [2.516, 8.134, 16.87], [6.859, 3.788, 22.935], [4.303, 7.296, 20.682], [5.387, 7.287, 24.32], [0.529, 5.447, 17.478], [5.388, 3.788, 24.327], [7.975, 2.039, 23.219], [8.036, 5.232, 21.083], [2.952, 5.566, 21.112], [1.61, 3.79, 22.936], [0.975, 7.352, 14.954], [3.194, 9.069, 21.026], [9.387, 7.289, 22.73], [6.86, 0.288, 22.932], [3.26, 6.756, 18.958], [5.574, 5.511, 21.005], [4.415, 3.856, 20.67], [0.135, 3.79, 24.325], [6.905, 8.717, 19.231], [2.724, 5.542, 23.22], [1.279, 5.542, 24.744], [9.391, 0.294, 22.735], [5.515, 2.099, 20.807], [4.138, 7.287, 22.736], [6.532, 2.036, 24.746], [4.53, 0.146, 20.633], [8.296, 2.077, 21.009], [4.94, 8.739, 17.946], [9.885, 0.292, 20.571], [3.015, 1.958, 21.118], [0.636, 7.396, 18.989], [5.887, 6.922, 19.235], [8.285, 6.968, 19.316], [0.135, 7.289, 24.317], [5.638, 8.873, 20.86], [1.606, 7.29, 22.925], [4.09, 9.038, 24.692], [7.974, 9.039, 23.212], [7.705, 2.568, 14.737], [8.363, 9.162, 20.696], [6.858, 7.289, 22.925], [1.281, 9.037, 24.742], [9.892, 7.543, 20.578], [9.339, 9.04, 24.687], [4.088, 5.542, 24.697], [6.253, 3.791, 15.287], [9.061, 5.075, 17.249], [7.112, 5.391, 17.569], [7.614, 9.323, 17.379], [4.435, 1.478, 17.256], [8.824, 10.458, 17.152], [4.482, 6.062, 16.615], [8.429, 1.004, 15.869], [6.067, 2.062, 17.446], [5.788, 9.581, 12.702], [3.382, 2.691, 11.238], [4.301, 0.315, 15.985], [3.915, 7.495, 17.479], [8.863, 3.368, 13.395], [6.224, 0.214, 19.378], [0.844, 2.522, 12.832], [10.088, 3.231, 12.205], [4.217, 1.012, 13.192], [3.328, 0.129, 14.437], [6.995, 5.551, 19.663], [0.916, 0.599, 19.116], [3.356, 5.341, 11.545], [8.767, 0.835, 18.731], [8.485, 3.974, 18.99], [9.652, 6.132, 9.5], [0.606, 3.57, 19.171], [9.118, 6.756, 16.454], [10.21, 9.499, 16.936], [1.798, 2.116, 19.628]]}, "structure_after_r2SCAN": {"cell_angstrom": [10.5, 10.5, 30.0], "elements": "O O Si O O O O Si Si O O Si O O O Si O O Si Si Si O O Si O O O Si O O Si Si O O O O O Si Si O O O Si Si O O Si O O Si O O O O O O O O O Si O Si Si O O O O Si Si O O Si Hf O O O Hf Hf O O O Hf O Hf O Hf Hf O O Hf Hf O O O O Hf O O O O Hf Hf O Hf Hf O O O O O O O O O Hf Hf Hf Hf O O O O O Hf O O Hf O O O O Hf O O O Hf Hf O O O Hf O O O Ta O O V V O O O O O O V O O O V O V V O O O O O O O O Ta", "tags": "1000101110101100011011011111001100111011010100010001010111100101000010001122121211112122222221222112121221121122111212221221111111121222112212211111111111111111111111111111", "positions_angstrom": [[5.852, 0.887, 10.844], [0.514, 7.755, 8.049], [7.578, 5.099, 6.087], [5.448, 2.96, 7.441], [10.126, 10.077, 10.896], [6.96, 9.418, 5.87], [9.007, 3.545, 16.11], [5.678, 0.664, 12.482], [2.847, 1.478, 10.247], [1.35, 4.02, 5.503], [2.884, 8.961, 14.007], [0.034, 3.964, 6.487], [1.26, 1.543, 9.91], [3.862, 2.752, 16.792], [3.249, 5.728, 5.733], [6.077, 6.374, 8.341], [7.47, 6.648, 5.513], [9.727, 7.47, 11.629], [10.224, 0.997, 10.11], [3.808, 7.034, 6.497], [4.239, 4.082, 11.112], [8.099, 5.279, 11.441], [5.039, 7.69, 5.668], [9.771, 9.023, 12.08], [0.084, 4.901, 11.7], [7.134, 9.169, 10.438], [2.031, 0.908, 14.757], [6.569, 5.757, 11.394], [6.71, 7.757, 7.774], [0.316, 5.029, 7.679], [6.178, 10.255, 9.657], [3.382, 9.329, 9.827], [4.504, 6.445, 7.871], [2.979, 3.756, 7.574], [6.783, 1.436, 13.345], [3.106, 0.018, 10.904], [9.471, 2.192, 10.915], [4.164, 3.02, 8.398], [9.516, 5.967, 11.088], [0.413, 9.203, 13.197], [4.05, 3.232, 5.25], [1.732, 6.085, 9.758], [5.555, 2.891, 5.835], [1.51, 8.106, 13.67], [9.461, 0.794, 8.681], [3.743, 1.508, 8.807], [9.966, 0.881, 7.152], [4.871, 9.401, 9.283], [0.534, 10.145, 6.839], [2.902, 4.169, 5.983], [2.411, 9.718, 8.578], [6.138, 6.24, 9.922], [6.595, 4.036, 5.323], [5.654, 4.478, 11.862], [0.008, 2.388, 6.875], [8.302, 9.217, 12.73], [6.543, 7.145, 12.252], [3.268, 7.906, 10.536], [1.784, 7.098, 12.44], [0.559, 6.25, 8.69], [9.084, 4.483, 5.922], [6.938, 8.699, 12.006], [1.488, 8.949, 7.493], [4.61, 4.035, 9.553], [8.576, 0.774, 6.342], [6.12, 1.372, 5.66], [6.996, 5.216, 7.623], [7.029, 0.372, 6.596], [2.499, 6.605, 11.091], [2.605, 8.134, 6.607], [6.599, 0.377, 8.22], [6.583, 7.89, 6.15], [7.035, 1.855, 19.447], [0.207, 5.343, 20.787], [6.575, 5.316, 24.763], [1.656, 0.068, 22.957], [5.531, 4.18, 16.947], [2.767, 8.815, 23.239], [5.904, 3.768, 19.15], [9.433, 3.566, 22.758], [3.643, 0.863, 18.799], [1.616, 5.262, 19.321], [0.451, 1.847, 21.108], [9.698, 3.525, 20.692], [4.133, 1.818, 24.727], [0.446, 7.356, 16.839], [0.181, 0.064, 24.344], [4.186, 0.068, 22.763], [9.382, 1.817, 24.718], [2.77, 1.817, 23.248], [8.017, 5.315, 23.235], [9.38, 5.32, 24.714], [6.577, 8.811, 24.763], [3.048, 3.584, 19.225], [1.324, 1.816, 24.771], [5.432, 0.062, 24.348], [4.184, 3.565, 22.764], [0.395, 8.963, 21.071], [2.54, 7.874, 16.883], [6.903, 3.563, 22.956], [4.332, 7.094, 20.693], [5.43, 7.062, 24.341], [0.587, 5.237, 17.493], [5.431, 3.564, 24.349], [8.019, 1.814, 23.24], [8.075, 5.01, 21.097], [2.996, 5.348, 21.133], [1.654, 3.566, 22.957], [0.946, 7.309, 14.934], [3.234, 8.848, 21.038], [9.431, 7.064, 22.752], [6.903, 0.064, 22.953], [3.303, 6.505, 18.968], [5.62, 5.297, 21.022], [4.441, 3.638, 20.688], [0.178, 3.565, 24.346], [6.936, 8.508, 19.258], [2.767, 5.317, 23.241], [1.323, 5.318, 24.765], [9.435, 0.069, 22.756], [5.553, 1.892, 20.842], [4.181, 7.063, 22.757], [6.576, 1.812, 24.767], [4.57, -0.072, 20.649], [8.344, 1.845, 21.035], [4.892, 8.57, 18.096], [9.93, 0.07, 20.591], [3.055, 1.734, 21.135], [0.664, 7.178, 19.016], [5.918, 6.705, 19.24], [8.316, 6.748, 19.346], [0.178, 7.065, 24.338], [5.685, 8.649, 20.899], [1.65, 7.066, 22.946], [4.133, 8.813, 24.713], [8.017, 8.814, 23.233], [7.794, 2.393, 14.746], [8.419, 8.948, 20.693], [6.901, 7.065, 22.946], [1.325, 8.812, 24.763], [9.933, 7.324, 20.604], [9.382, 8.816, 24.708], [4.132, 5.318, 24.718], [6.346, 3.609, 15.336], [9.12, 4.85, 17.312], [7.164, 5.174, 17.638], [7.586, 9.121, 17.395], [4.475, 1.293, 17.273], [8.818, 10.241, 17.165], [4.581, 5.906, 16.636], [8.469, 0.784, 15.865], [6.116, 1.821, 17.486], [5.744, 9.547, 12.68], [3.391, 2.679, 11.234], [4.32, 0.163, 15.976], [3.952, 7.294, 17.514], [8.966, 3.248, 13.46], [6.27, -0.001, 19.432], [0.946, 2.53, 12.729], [10.14, 3.233, 12.201], [4.24, 1.023, 13.209], [3.335, 0.112, 14.421], [7.014, 5.335, 19.683], [0.947, 0.383, 19.125], [3.349, 5.336, 11.552], [8.794, 0.615, 18.733], [8.517, 3.721, 19.026], [9.652, 6.127, 9.505], [0.627, 3.352, 19.191], [9.15, 6.524, 16.486], [10.208, 9.28, 16.984], [1.828, 1.895, 19.649]]}, "run_times": ["melt and quench of 2 cells with the learned potential PET-MAD, 64 runs (172 atoms): 4,335 to 5,712 s each on 4 vCPUs (AMD EPYC).", "r²SCAN relaxation, 128 runs (172 atoms): 114 to 1,247 s each on 16 vCPUs (AMD EPYC, Intel Xeon).", "HSE06 single point, 4 runs (172 atoms): 740 to 2,369 s each on 16 vCPUs (AMD EPYC, Intel Xeon)."]}